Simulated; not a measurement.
{"formula": "GdFeO3", "space_group": "Pnma", "property": "relaxed structure and ground state", "method": {"name": "PBEsol", "program": "dft", "in_general": "The crystal is relaxed with density functional theory in a plane-wave PAW code, using PBEsol, a GGA functional, with spin. DFT starts from a learned potential's guess (PET-MAD or PET-OMat) where that lies near the starting structure, and from the starting structure too where the guess goes far. A few collinear magnetic orders are tried wherever a moment survives, and the relaxation keeps the starting symmetry unless such an order lowers it. All this is at 0 K, for perfectly ordered crystals, without zero-point energy, spin–orbit coupling, a Hubbard U or long-range dispersion forces."}, "values": {"volume_Å3_per_atom": 11.2, "density_g_per_cm3": 7.75, "formation_energy_eV_per_atom": -2.448, "band_gap_eV": 0.4, "least_direct_gap_eV": 0.4, "magnetic_order": "antiferromagnetic", "net_spin_moment_μB_per_formula_unit": 0.0, "largest_atomic_spin_moment_μB": 6.77}, "structure": {"cell": {"a": 5.615, "b": 7.566, "c": 5.27}, "sites": [["Gd", "4c", 0.0696, 0.25, 0.481], ["Fe", "4a", 0, 0, 0], ["O", "4c", 0.4662, 0.25, 0.6042], ["O", "8d", 0.1965, 0.5536, 0.6949]], "relaxed_in": "PBEsol", "starting_structure": "a measured one from the Crystallography Open Database", "before_relaxation": {"space_group": "Pnma", "cell": {"a": 5.609, "b": 7.669, "c": 5.349}, "sites": [["Gd", "4c", 0.0629, 0.25, 0.4846], ["Fe", "4a", 0, 0, 0], ["O", "4c", 0.4569, 0.25, 0.6116], ["O", "8d", 0.1979, 0.5521, 0.696]]}}, "measured": ["Measured at an unlisted temperature: a = 5.609 Å, b = 7.669 Å and c = 5.349 Å (Blasco et al., Journal of Solid State Chemistry 179, 898, 2006; COD 1528359). The relaxed volume is 2.7% smaller. In the measured cell, the relaxed fractional coordinates put every atom within 0.07 Å of its measured place."], "notes_on_the_results": {"notes": ["Relaxed GdFeO₃: space group Pnma, 20 atoms in the primitive cell, 11.20 Å³ per atom, 7.75 g/cm³", "Neighbours: Gd has 8 O at 2.26 to 2.66 Å [1 more O at 3.14 Å]. Fe has 6 O (2 at 1.98, 2 at 1.99 and 2 at 2.03 Å) [FeO₆ octahedron]. O1 has 2 Fe at 1.98 Å (146° apart) and 2 Gd at 2.26 and 2.32 Å. O2 has 2 Fe at 1.99 and 2.03 Å (146° apart) and 3 Gd (1 at 2.30, 1 at 2.49 and 1 at 2.66 Å). The shortest Gd–Fe distance is 3.07 Å, Gd–Gd 3.72 Å and Fe–Fe 3.78 Å.", "Formation energy: −2.448 eV per atom, from hcp Gd (space group P6_3/mmc, antiferromagnetic in PBEsol, unlike the real metal), hcp Fe (space group P6_3/mmc, antiferromagnetic in PBEsol, unlike the real metal; PBEsol puts this form 37 meV per atom lower than bcc Fe) and O₂ molecules.", "Magnetism: antiferromagnetic, with no net moment. Fe spins are opposed in all of the Fe–Fe pairs at 3.78 Å and in all at 3.85 Å. Gd spins are opposed in all of the Gd–Gd pairs at 3.72 Å and in all at 3.87 Å. The spins form (011) layers 1.0 to 1.2 Å apart, two up and two down. The pairs of Fe spins that O bridges at over 140° are Fe–O–Fe at 3.78 Å (146°) and 3.85 Å (146°), all opposed. The moments within atomic spheres, whose radii are about 0.4 of each atom's shortest bond and so grow with it, are Gd ±6.77, Fe ±3.44 μB.", "This is the lowest state found from 49 collinear starts. On one structure close to the final one, rougher runs with fewer k-points give the states these energies in meV per Gd or Fe atom, by the share of pairs that are opposed: this order (all of Fe–Fe at 3.78 Å, all at 3.85 Å, all of Gd–Gd at 3.72 Å and half of Fe–Gd at 3.07 Å), −83; all of Fe–Fe at 3.78 Å, all at 3.85 Å, none of Gd–Gd at 3.72 Å and half of Fe–Gd at 3.07 Å, −82; none of Fe–Fe at 3.78 Å, all at 3.85 Å, all of Gd–Gd at 3.72 Å and all of Fe–Gd at 3.07 Å, −42; Fe opposed to Gd (none of Fe–Fe at 3.78 Å, none at 3.85 Å, none of Gd–Gd at 3.72 Å and all of Fe–Gd at 3.07 Å), −9.4; parallel, 0. With each relaxed and with the full k-points, this state lies 68 meV per Gd or Fe atom below the state that parallel spins led to. The list leaves out further states, from −38 up. In the list, the states at −42, −9.4 and 0 are metals.", "Band gap (PBEsol): 0.40 eV, direct, at the zone-boundary point k = (0, 0.5, 0.5). Here k is in the reciprocal axes of the conventional cell."]}, "run_times": {"this_calculation": ["PBEsol single point, 36 runs (20 atoms, spin-polarised): from 17 s (72 k-points, light settings) to 1.7 min (96 k-points, light settings) on 4 vCPUs, summing to 29 min.", "PBEsol single point, 26 runs (spin-polarised): from 16 s (20 atoms, 96 k-points, light settings) to 3.2 min (20 atoms, 400 k-points) on 16 vCPUs, summing to 22 min.", "PBEsol relaxation, 13 runs (spin-polarised): from 92 s to 9.0 min (both of those: 20 atoms, 200 k-points, 9 steps) on 16 vCPUs, summing to 63 min.", "PBEsol single point with band energies, 2 runs (20 atoms, 180 k-points, spin-polarised): 37 s (bands at 15 k-points) and 2.2 min (bands at 166 k-points) on 16 vCPUs.", "Together these used 25 vCPU-hours."]}}